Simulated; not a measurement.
{"film": "amorphous Al₃O₃N", "guest": "Cu", "method": "Plane-wave PAW DFT in our DFT code, at Γ, in fixed periodic cells with one added atom of the guest. Many starts were proposed by a learned potential, and r²SCAN found every structure here, with a cutoff of 330 eV, coarse grids and a held total spin. Energies are single points at those structures, with a free spin and the program's search for lower electronic states, in r²SCAN, r²SCAN+rVV10 and PBEsol at 570 eV, and in HSE06 and DD-PBE0 at 510 eV. (The cutoffs are smooth, and the program's warnings quote their upper ends, 10% higher.) Another method may prefer another site, spin or path than r²SCAN's. DD-PBE0 is PBE0 with 1/ε∞ of exact exchange, here 0.31. A full shell with a wide gap was tested for a magnetic state only in r²SCAN. There is no spin–orbit coupling, and no thermal or zero-point term. A cell's highest filled and lowest empty Kohn–Sham levels are given where they lie at the guest, shifted for its images, which can put them outside the gap.", "cells": "The film is modelled by 6 periodic cells, with no surface, which were chosen from 12 for a low energy and a wide gap. First the learned potential PET-MAD-S 1.6 quenched them from the melt at a median rate of about 60 K/ps, with springs to keep hot anions from pairing. r²SCAN, in an earlier build of our DFT code, then aged each by keeping whichever of over 100 local disturbances lowered it, and r²SCAN+rVV10 relaxed it to zero stress. This record uses 2 of them.", "check_against_measurements": "We found no measured energy of solution or charge level to check these against. Ten ions' bonds in silica, two silicate glasses and As₂Se₃ were a mean of 3.7% from those in X-ray absorption, and mostly too long, which missed our mark of 3%. The measured ions have compensating charges nearby, which these lack, and six are in a glass of another composition.", "known_errors": "Cells scatter by a median 0.14 eV, and in 10 trials another seed's first search moved the stablest energy by a mean of 0.15 eV (each about 6% of a typical one), and at worst by 0.65 eV. In cells four times as large, 9 energies at charge +1 moved by a mean of 0.02 eV (about 1%), 16 at +2 by 0.10 eV (2%), and 10 at higher charges by 0.25 eV (5%), and at worst by 0.53 eV. About a tenth of charged sites have a potential that is centred away from the guest, and can be further off. VASP's r²SCAN, at the same structures, differed from 21 energies of solution by a mean of 0.04 eV (1.5%). A search twice as hard found a site over 0.1 eV lower for 16 of 81 charges, and ended that much higher for 3. Real films have rarer and deeper sites, and other defects, than a few small cells do, and their density may differ.", "film_alone": {"atoms_in_a_cell": {"Al": 48, "N": 16, "O": 48}, "density_g_per_cm3": 3.19, "r²SCAN_permittivity_at_Γ_as_a_median_of_three_cells": {"static": 8.93, "optical": 3.19}, "gap_at_Γ_eV": {"r²SCAN": 3.8, "r²SCAN+rVV10": 3.74, "PBEsol": 3.14, "HSE06": 4.7, "DD-PBE0": 5.99}}, "definitions": "An energy of solution is that of moving one atom from its own crystal (fcc Cu, relaxed in each semilocal method on a dense mesh), or from the vacuum, to the lowest site found in a cell. Any electrons go to or from the middle of that method's gap. A real contact sets another Fermi level, and each eV higher adds the charge × 1 eV, so a negative energy needn't mean that the metal dissolves. A charge is the whole cell's, and needn't be the guest's oxidation state. Its images are corrected by Kumagai and Oba's scheme. Charges from −1 to +2 were tried. A learned potential relaxed over 100 starts in a cell, in its voids and its bonds, and at each charge r²SCAN relaxed the lowest few and some others. The guest replaces no atom, so a slow reaction with the film could end lower. A charge has values only if r²SCAN leaves no loose electron, hole or spin in the film in at least half of the cells, though the film's own bonds may take up or give a pair of electrons. A level under 0 or over the gap lies in a band. Two of the film's atoms count as bonded up to 0.33 Å over their covalent radii's sum, unless both are Si, Ge, B or P and they share two or more N, O or C neighbours. A bond is listed as broken or made only if their distance also changes by over 0.5 Å, and a metal's contacts with metals, Si or Ge aren't listed.", "stablest_charge_at_mid-gap": {"r²SCAN": "+1", "r²SCAN+rVV10": "+1", "PBEsol": "+1", "HSE06": "+1", "DD-PBE0": "+1"}, "its_mean_energy_of_solution_eV": {"from_its_crystal": {"r²SCAN": 1.17, "r²SCAN+rVV10": 1.05, "PBEsol": 0.97}, "from_the_free_atom": {"r²SCAN": -2.73, "r²SCAN+rVV10": -3.09, "PBEsol": -3.1, "HSE06": -2.29, "DD-PBE0": -2.36}}, "references'_moments_μB": {"the_free_atom": 1.0}, "mean_charge_levels_over_the_valence_edge_eV": {"r²SCAN": {"+2/+1": 0.61, "+1/−1": 3.08}, "r²SCAN+rVV10": {"+2/+1": 0.6, "+1/−1": 3.08}, "PBEsol": {"+2/+1": 0.22, "+1/−1": 2.77}, "HSE06": {"+2/+1": 1.2, "+1/−1": 3.8}, "DD-PBE0": {"+2/+1": 1.94, "+1/−1": 4.55}}, "methods_agree_on": {"the_stablest_charge": true, "the_sign_from_its_crystal": true, "the_sign_from_the_free_atom": true}, "by_charge": {"−1": {"mean_from_its_crystal_eV": {"r²SCAN": 3.52, "r²SCAN+rVV10": 3.47, "PBEsol": 3.38}, "mean_from_the_free_atom_eV": {"r²SCAN": -0.37, "r²SCAN+rVV10": -0.67, "PBEsol": -0.7, "HSE06": 0.61, "DD-PBE0": 0.74}, "r²SCAN_lowest_sites": {"cell 1": {"from_its_crystal_eV": 3.62, "charge_correction_in_that_eV": 0.2, "film's_bonds_changed": {"broken": {"Al–O": 3}, "made": {"Al–O": 1, "Al–N": 1}}, "neighbours_Å": "O 1.94, Al 2.27, O 2.46, Al 2.52, Al 2.82", "guest's_Bader_charge_e": -0.64, "cell's_moment_μB": 0, "highest_filled_level": {"over_the_film's_valence_edge_eV": 1.47, "share_on_the_guest": 0.36}, "atoms_within_3.6_Å_of_the_guest_xyz": "O -0.81 -1.76 -0.08; Al -0.09 1.37 1.80; O 0.78 -0.40 2.30; Al -0.90 0.76 -2.23; O 2.01 -0.57 -1.66; O 0.53 1.76 -2.04; Al 0.23 2.76 -0.52; Al 0.50 -2.82 0.30; O -2.32 1.23 -1.28; O -1.62 0.56 2.42; Al 2.20 1.40 -1.54; Al -1.62 -2.20 -1.62; N -0.74 -1.10 -2.89; Al -0.75 -0.92 2.99; Al 1.02 -1.76 -2.56; O 2.05 -2.44 1.15; O 2.04 2.81 -0.29; Al 2.50 -1.09 2.22"}, "cell 2": {"from_its_crystal_eV": 3.43, "charge_correction_in_that_eV": 0.12, "film's_bonds_changed": {"broken": {"Al–O": 4}, "made": {"Al–O": 4}}, "neighbours_Å": "O 2.02, Al 2.29, O 2.48, Al 2.56", "guest's_Bader_charge_e": -0.62, "cell's_moment_μB": 0, "highest_filled_level": {"over_the_film's_valence_edge_eV": 1.99, "share_on_the_guest": 0.4}, "atoms_within_3.6_Å_of_the_guest_xyz": "O -0.34 0.72 -1.86; Al -0.33 1.16 1.95; O 1.34 -1.37 -1.57; Al -0.24 -2.08 1.47; O 2.51 -0.20 0.70; Al -2.01 1.09 -1.46; N -1.24 -2.44 -0.17; Al 1.20 0.18 -2.48; Al -0.07 -2.55 -1.63; O -3.05 -0.04 -0.49; Al -2.71 -1.52 0.49; Al 2.52 -1.90 0.06; O -1.96 -1.33 2.13; O -2.27 2.25 -0.18; O 0.98 -1.53 2.66; O 1.21 -2.97 0.50; N 0.00 2.95 1.45; O 1.10 0.96 3.15; Al 2.34 -0.22 2.57; Al 3.46 0.98 -0.21"}}}, "+1": {"mean_from_its_crystal_eV": {"r²SCAN": 1.17, "r²SCAN+rVV10": 1.05, "PBEsol": 0.97}, "mean_from_the_free_atom_eV": {"r²SCAN": -2.73, "r²SCAN+rVV10": -3.09, "PBEsol": -3.1, "HSE06": -2.29, "DD-PBE0": -2.36}, "r²SCAN_lowest_sites": {"cell 1": {"from_its_crystal_eV": 1.23, "charge_correction_in_that_eV": 0.19, "film's_bonds_changed": {"broken": {"Al–O": 1}}, "neighbours_Å": "O 1.86, N 1.90, O 2.32, Al 2.40, O 2.47", "guest's_Bader_charge_e": 0.55, "cell's_moment_μB": 0, "highest_filled_level": {"over_the_film's_valence_edge_eV": -0.25, "share_on_the_guest": 0.69}, "atoms_within_3.6_Å_of_the_guest_xyz": "O -0.57 -1.16 -1.33; N 1.12 1.33 0.76; O -1.59 0.54 1.60; Al 1.98 0.88 -1.02; O -0.11 -1.71 1.78; Al -0.17 1.47 2.33; Al -1.88 -1.29 1.86; Al 0.68 -1.42 -2.54; O 2.10 -0.57 -2.05; Al 1.00 3.00 -0.11; Al -2.13 -2.01 -1.33; N 1.40 2.40 -1.83; N -2.92 -1.81 0.34; O -0.62 3.37 -0.55; Al 2.48 1.47 1.99; N -1.89 1.59 -2.50; Al 1.29 -1.38 2.98; Al 0.60 -3.28 1.32"}, "cell 2": {"from_its_crystal_eV": 1.1, "charge_correction_in_that_eV": 0.18, "film's_bonds_changed": {"broken": {"Al–O": 2, "Al–N": 1}, "made": {"Al–O": 2}}, "neighbours_Å": "N 1.88, O 1.88", "guest's_Bader_charge_e": 0.53, "cell's_moment_μB": 0, "highest_filled_level": {"over_the_film's_valence_edge_eV": 0.94, "share_on_the_guest": 0.48}, "atoms_within_3.6_Å_of_the_guest_xyz": "N 1.01 0.91 -1.29; O -1.34 -0.91 0.96; Al -0.34 2.10 -1.39; O -1.87 1.10 -1.50; Al 2.20 -0.43 -1.39; O 0.84 -0.86 2.58; N 2.12 -1.97 -0.24; Al -2.02 -2.24 0.02; Al -0.94 -1.15 2.66; O -0.84 -2.65 -1.35; O 2.38 1.90 0.63; O -0.09 2.13 2.32; Al -3.19 0.48 -0.39; Al 2.24 -1.64 1.71; Al 0.72 -3.20 -0.56; N -0.19 3.34 0.01; Al 1.15 2.92 1.34; Al 2.54 2.08 -1.20; Al -1.41 2.88 1.41; O -0.57 -0.58 -3.45; Al 0.56 0.83 3.42"}}}, "+2": {"mean_from_its_crystal_eV": {"r²SCAN": 2.45, "r²SCAN+rVV10": 2.31, "PBEsol": 2.33}, "mean_from_the_free_atom_eV": {"r²SCAN": -1.44, "r²SCAN+rVV10": -1.82, "PBEsol": -1.75, "HSE06": -1.13, "DD-PBE0": -1.31}, "r²SCAN_lowest_sites": {"cell 1": {"from_its_crystal_eV": 2.59, "charge_correction_in_that_eV": 0.61, "film's_bonds_changed": {"broken": {"Al–O": 4, "Al–N": 2}, "made": {"Al–O": 4, "Al–N": 1}}, "neighbours_Å": "O 1.86, N 1.91, O 2.28, Al 2.40, O 2.48", "guest's_Bader_charge_e": 0.56, "cell's_moment_μB": 1.0, "highest_filled_level": {"over_the_film's_valence_edge_eV": -0.52, "share_on_the_guest": 0.71}, "atoms_within_3.6_Å_of_the_guest_xyz": "O -0.55 -1.17 -1.34; N 1.17 1.29 0.79; O -1.55 0.45 1.61; Al 2.03 0.84 -0.97; O -0.07 -1.78 1.72; Al -0.11 1.44 2.33; Al -1.82 -1.37 1.89; Al 0.71 -1.44 -2.52; O 2.13 -0.56 -2.06; Al 1.09 3.00 0.00; Al -2.04 -2.11 -1.30; N 1.44 2.37 -1.76; Al 1.26 -1.32 2.88; N -2.82 -1.91 0.37; N -1.77 1.61 -2.49; Al 2.53 1.40 2.03; O 0.28 0.10 3.53; O -0.51 3.47 -0.51; Al -0.34 2.80 -2.18"}, "cell 2": {"from_its_crystal_eV": 2.32, "charge_correction_in_that_eV": 0.78, "film's_bonds_changed": {"broken": {"Al–O": 2, "Al–N": 1}, "made": {"Al–O": 2}}, "neighbours_Å": "N 1.82, O 1.87, O 2.55", "guest's_Bader_charge_e": 0.72, "cell's_moment_μB": 1.0, "guest's_Hirshfeld_moment_μB": 0.23, "highest_filled_level": {"over_the_film's_valence_edge_eV": -0.51, "share_on_the_guest": 0.61}, "lowest_empty_level": {"over_the_film's_valence_edge_eV": 0.73, "share_on_the_guest": 0.23}, "atoms_within_3.6_Å_of_the_guest_xyz": "N 1.05 0.95 -1.15; O -1.31 -0.86 1.01; O -1.80 1.13 -1.41; Al -0.34 2.21 -1.31; Al 2.32 -0.41 -1.32; O 0.87 -0.78 2.60; N 2.15 -1.91 -0.17; Al -2.01 -2.20 0.09; O -0.80 -2.58 -1.28; O 2.35 1.86 0.61; Al -0.91 -1.10 2.72; O -0.07 2.14 2.34; Al -3.16 0.53 -0.32; Al 0.76 -3.15 -0.50; Al 2.28 -1.60 1.78; N -0.14 3.40 0.08; O -0.51 -0.50 -3.35; Al 1.19 2.95 1.41; O -3.20 -1.29 -0.83; Al -1.39 2.94 1.47"}}}}, "charges_with_no_value": {"0": "In r²SCAN an electron lies in the film, away from the guest, in most or all of the cells."}, "doubts": ["Some of these results are doubtful; see the notes after them."], "notes_on_the_results": {"doubts": ["At charge +1 in cell 1, a site that was lower only by the film's own settling was passed over.", "At charge +2 in cell 1, in r²SCAN, r²SCAN+rVV10 and PBEsol, a hole lies in the film, or in a new bond between its anions.", "At charge +2 in cell 1, in HSE06 and DD-PBE0, much of the spin lies in the film, away from the guest.", "At charge +2 in cell 1, the film ends 0.59 eV lower in r²SCAN once the guest is taken out again, and that gain isn't counted."]}, "run_times": ["the guest's starting places, by geometry alone, 2 runs: 9 s each on 4 vCPUs (AMD EPYC).", "relaxations with a learned potential, and not DFT, 16 runs (113 atoms): 4 to 29 s each on one shared H100.", "relaxations at each charge, in r²SCAN at the searches' cutoff, in our DFT code, 2 runs (113 atoms): 40 to 59 s each on one H200.", "single points in r²SCAN, then r²SCAN+rVV10, then PBEsol, with the search for lower states, in our DFT code, 8 runs (112 to 113 atoms): 37 to 310 s each on 8 vCPUs (AMD EPYC, AMD EPYC 9755).", "single points in HSE06, then DD-PBE0, with the search for lower states, in our DFT code, 7 runs (112 to 113 atoms): 12 to 28 s each on one H200.", "relaxations at each charge, in r²SCAN at the searches' cutoff, in our DFT code (113 atoms): 282 s on 4 vCPUs (AMD EPYC).", "relaxations of the film with the guest taken out, in r²SCAN at the searches' cutoff, in our DFT code, 4 runs (112 atoms): 57 to 441 s each on 4 vCPUs (AMD EPYC, AMD EPYC 9755).", "single points in r²SCAN, with the search for lower states, in our DFT code, 3 runs (112 atoms): 80 to 111 s each on 8 vCPUs (AMD EPYC, AMD EPYC 9755, Intel Xeon).", "single points in HSE06, then DD-PBE0, with the search for lower states, in our DFT code (113 atoms): 14 s on one H100.", "the free atom in r²SCAN, in our DFT code (1 atoms): 21 s on 8 vCPUs (AMD EPYC).", "the free atom in r²SCAN+rVV10, in our DFT code (1 atoms): 31 s on 8 vCPUs (AMD EPYC).", "the free atom in PBEsol, in our DFT code (1 atoms): 10 s on 8 vCPUs (AMD EPYC).", "the free atom in HSE06, in our DFT code (1 atoms): 35 s on 8 vCPUs (AMD EPYC).", "the free atom in DD-PBE0, in our DFT code (1 atoms): 70 s on 8 vCPUs (AMD EPYC).", "the guest's own crystal, relaxed in r²SCAN, in our DFT code (1 atoms): 8 s on 8 vCPUs (AMD EPYC).", "the guest's own crystal, relaxed in r²SCAN+rVV10, in our DFT code (1 atoms): 10 s on 8 vCPUs (AMD EPYC).", "the guest's own crystal, relaxed in PBEsol, in our DFT code (1 atoms): 7 s on 8 vCPUs (AMD EPYC)."]}